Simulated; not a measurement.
{"formula": "ThPdP2", "space_group": "I-4m2", "property": "relaxed structure and formation energy", "method": {"name": "r²SCAN", "program": "our DFT code", "known_error": "On compounds other than oxides and halides in our tests, it missed measured formation enthalpies by 0.06 eV per atom and volumes by 1.6% on average. Its competing phases and elements may have used any of our builds. Put on one zero, their energies agreed within 0.13 meV per atom in nine of ten, but about one magnetic run in fifty ended in another state."}, "notes": ["A learned potential took the relaxation's first steps, and DFT finished it. No distortion of lower symmetry was looked for, except any that an order of spins or orbitals brings, so the crystal may be unstable against one.", "The values with spin–orbit coupling rest on a further run, with no atom moved. All the others leave it out. In our tests on ThN and ThTe, the coupling raised the formation energy by 0.01 eV per atom in our DFT code, but by 0.06 and 0.03 in VASP.", "The hull is built from a list of measured and predicted phases of these elements, in the same method. Most of those were relaxed by a learned potential and then loosely by DFT, which in a few left the potential's cell as it was.", "In our tests the cohesive energies of 22 transition metals missed by 0.4 eV per atom on average, and a compound carries its elements' errors in proportion.", "In our tests the cohesive energies of Th to Cm missed by up to 1 eV per atom.", "The states at the Fermi level are averaged over about 0.1 eV.", "The formation energy is relative to fcc Th, fcc Pd (ferromagnetic in r²SCAN, unlike the real metal; the moments lower that metal by about 10 meV per Pd atom) and black P (measured enthalpies usually start from red P or else from white P, which lies higher).", "Our list of phases has no other structure of this formula, so none was compared.", "Thorium has no stable isotope, so this crystal is radioactive."], "values": {"formation_energy_eV_per_atom": -1.166, "energy_above_hull_meV_per_atom": 4, "cohesive_energy_eV_per_atom": 5.37, "band_gap_eV": 0.0, "states_at_fermi_level_per_eV_per_atom": 0.27, "unenhanced_sommerfeld_coefficient_mJ_per_K2_per_mol_of_atoms": 0.63, "density_g_per_cm3": 8.39, "volume_Å3_per_atom": 19.82, "magnetic_order": "none", "formation_energy_with_spin_orbit_eV_per_atom": -1.162, "band_gap_with_spin_orbit_eV": 0.0, "states_at_fermi_level_with_spin_orbit_per_eV_per_atom": 0.27, "dimensions_of_bonding": 3, "is_polar": false, "nearest_neighbours_Å": {"P–P": 2.23, "Pd–P": 2.4, "Th–P": 3.08}, "neighbours": {"Th": "8 P at 3.08 Å and 4 Pd at 3.15 Å [2 more P at 3.70 Å]", "Pd": "4 P at 2.40 Å and 4 Th at 3.15 Å [PdP₄ tetrahedron, angles 107 to 115°]", "P": "1 P at 2.23 Å, 2 Pd at 2.40 Å and 4 Th at 3.08 Å"}, "lowest_mixture_of_other_formulas": [{"formula": "Th3P4", "space_group": "I-43d", "share_of_atoms": 0.41, "formation_energy_eV_per_atom": -1.63, "structure_is_from": "the Materials Project"}, {"formula": "Th7Pd17P12", "space_group": "C2/m", "share_of_atoms": 0.383, "formation_energy_eV_per_atom": -1.045, "structure_is_by_analogy": true}, {"formula": "PdP2", "space_group": "C2/c", "share_of_atoms": 0.207, "formation_energy_eV_per_atom": -0.497, "structure_is_from": "the Materials Project"}], "energy_above_that_mixture_meV_per_atom": 4}, "structure": {"cell": {"a": 4.058, "c": 9.627}, "sites": [["Th", "2a", 0, 0, 0], ["Pd", "2c", 0, 0.5, 0.25], ["P", "4e", 0, 0, 0.384]], "relaxed_in": "r²SCAN", "before_relaxation": {"source": "a calculated one from the Alexandria database", "space_group": "I-4m2", "cell": {"a": 4.049, "c": 9.738}, "sites": [["Th", "2a", 0, 0, 0], ["Pd", "2c", 0, 0.5, 0.25], ["P", "4e", 0, 0, 0.385]]}}, "notes_on_the_results": {"notes": ["Through its 8 P, Th shares faces with 4 Th, edges with 4 Th and 4 Pd, and corners with 8 Pd. Through its 4 P, Pd shares edges with 4 Th, and corners with 8 Th and 4 Pd (Pd–P–Pd 115°).", "The relaxed crystal is itself among the listed phases, one from Alexandria.", "No lower state came from starting with parallel spins."]}, "run_times": {"relaxation_and_ground_state": ["The learned potential PET-MAD, first guess at the structure, which DFT may not use (4 atoms): 14 s on 4 vCPUs (Intel Xeon).", "Our DFT code, r²SCAN single point, 4 runs (4 atoms): from 7 s (400 k-points, light settings) to 12 s (128 k-points, spin-polarised) on 4 vCPUs (Intel Xeon), summing to 39 s.", "Our DFT code, r²SCAN relaxation (4 atoms, 512 k-points, 6 steps): 18 s on 4 vCPUs (Intel Xeon).", "Our DFT code, r²SCAN relaxation (4 atoms, 3,087 k-points, 5 steps): 17 s on 16 vCPUs (Intel Xeon).", "Our DFT code, r²SCAN single point with band energies (4 atoms, 576 k-points, bands at 284 k-points): 19 s on 4 vCPUs (Intel Xeon).", "Our DFT code, r²SCAN single point with density of states (4 atoms, 1,728 k-points): 26 s on 4 vCPUs (Intel Xeon).", "Our DFT code, r²SCAN+SOC single point with density of states (4 atoms, 1,728 k-points): 23 s on 16 vCPUs (Intel Xeon).", "Together these used 18 vCPU-minutes."]}}